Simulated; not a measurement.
{"formula": "La3B2N5", "space_group": "P2_1/c", "property": "elastic stiffness", "method": {"name": "r²SCAN, from the stresses under strains of about 1% with the atoms relaxed, at 0 K", "program": "dft", "known_error": "In our tests of r²SCAN on semiconductors and insulators without moments, the bulk modulus was typically 6% from the measured one (167 crystals), and the shear modulus 4%, mostly too high (57)."}, "notes": ["The constants are the independent ones, in Voigt's notation, with x along a and y in the plane of a and b.", "The first three moduli are a polycrystal's, as Hill's means of Reuss's and Voigt's bounds, and they give the sound speeds and the Debye temperature. The hydrostatic bulk modulus is a single crystal's, in the limit of zero pressure. The minimum conductivity is Cahill's estimate of what vibrations alone would carry in the same solid fully disordered, at high temperature, and isn't the crystal's.", "An elastically stable crystal can still have unstable vibrations.", "The remaining notes are on the crystal's structure and ground state.", "The gap in r²SCAN is typically 20 to 30% too narrow, by our tests."], "values": {"bulk_modulus_GPa": 131, "shear_modulus_GPa": 71.0, "young_modulus_GPa": 180, "poisson_ratio": 0.27, "elastically_stable": true, "elastic_constants_GPa": {"C11": 260, "C12": 79.9, "C13": 82.8, "C22": 217, "C23": 77.4, "C33": 222, "C44": 64.9, "C55": 66.6, "C66": 72.0, "C15": -1.4, "C25": 0.3, "C35": -1.6, "C46": 0.1}, "density_g_per_cm3": 6.16, "hydrostatic_bulk_modulus_GPa": 130, "bulk_modulus_bounds_GPa": [130, 131], "shear_modulus_bounds_GPa": [70.7, 71.3], "universal_anisotropy_index": 0.05, "bulk_over_shear_modulus": 1.84, "young_moduli_along_x_y_z_GPa": [215, 179, 181], "linear_compressibilities_along_x_y_z_per_TPa": [2.1, 2.86, 2.72], "longitudinal_sound_speed_km_per_s": 6.05, "transverse_sound_speed_km_per_s": 3.39, "mean_sound_speed_km_per_s": 3.78, "debye_temperature_K": 470, "minimum_lattice_thermal_conductivity_W_per_m_K": 1.2}, "measured": ["Measured on La6B4N10 (monoclinic): density 6.162 g/cm³ (X-ray density)."], "structure": {"cell": {"a": 9.688, "b": 14.803, "c": 7.646, "beta": 89.97}, "sites": [["La", "4e", 0.005, 0.1101, 0.1235], ["La", "4e", 0.0112, 0.1121, 0.6296], ["La", "4e", 0.2991, 0.1931, 0.8783], ["La", "4e", 0.3177, 0.5341, 0.138], ["La", "4e", 0.3257, 0.5304, 0.6171], ["La", "4e", 0.3269, 0.7469, 0.8764], ["B", "4e", 0.0944, 0.748, 0.624], ["B", "4e", 0.2305, 0.1055, 0.3761], ["B", "4e", 0.4395, 0.1421, 0.5341], ["B", "4e", 0.4403, 0.1459, 0.2215], ["N", "4e", 0.0549, 0.236, 0.8777], ["N", "4e", 0.1384, 0.0292, 0.3758], ["N", "4e", 0.1572, 0.0208, 0.8686], ["N", "4e", 0.1615, 0.6624, 0.1214], ["N", "4e", 0.1845, 0.6674, 0.6278], ["N", "4e", 0.2869, 0.1385, 0.5454], ["N", "4e", 0.2878, 0.1407, 0.2092], ["N", "4e", 0.4757, 0.6015, 0.837], ["N", "4e", 0.4737, 0.6092, 0.4105], ["N", "4e", 0.4942, 0.6857, 0.1207]], "relaxed_in": "r²SCAN", "starting_structure": "a measured one from the Crystallography Open Database"}, "ground_state": {"method": "r²SCAN", "program": "dft", "energy_above_hull_meV_per_atom": 0, "magnetic_order": "none"}, "run_times": {"this_property": ["r²SCAN relaxation in a fixed cell for the elastic constants, 7 runs (80 atoms, 16 k-points): from 65 s (7 steps) to 2.4 min (6 steps) on 16 vCPUs, summing to 12 min.", "r²SCAN relaxation in a fixed cell for the elastic constants, 2 runs (80 atoms, 16 k-points): 5 s (3 steps) and 6 s (6 steps) on one H100 GPU.", "Together these used 3.1 vCPU-hours and 11 s of an H100."]}}